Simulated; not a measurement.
{"formula": "Ca5Nb4O15", "space_group": "P-3m1", "property": "band gap under pressure", "method": {"name": "r²SCAN, from cells of slightly less and more volume with the shape and atoms relaxed, at 0 K", "program": "dft", "known_error": "In our tests of r²SCAN on nine mostly stiff crystals without moments, the gap's dE/d ln V was on average 1.0 eV from the measured one and its dE/dP 7 meV per GPa, though a soft crystal's error per GPa can be many times that."}, "notes": ["The remaining notes are on the crystal's structure and ground state.", "In a wide-gap oxide of Ti, V, Nb, Ta, Mo or W, the gap in r²SCAN is typically 0 to 15% below the measured edge of absorption, by our tests."], "caution": "Some of these results are doubtful; see the notes after them.", "values": {"gap_slope_with_pressure_meV_per_GPa": null, "gap_slope_with_log_volume_eV": null, "least_direct_gap_slope_with_log_volume_eV": null, "hydrostatic_bulk_modulus_GPa": 134}, "structure": {"cell": {"a": 5.576, "c": 11.302}, "sites": [["Ca", "1a", 0, 0, 0], ["Ca", "2d", "1/3", "2/3", 0.2349], ["Ca", "2d", "1/3", "2/3", 0.549], ["Nb", "2c", 0, 0, 0.3218], ["Nb", "2d", "1/3", "2/3", 0.894], ["O", "3e", 0.5, 0, 0], ["O", "6i", 0.1629, 0.8371, 0.8048], ["O", "6i", 0.1727, 0.8273, 0.3948]], "relaxed_in": "r²SCAN", "starting_structure": "a guess, made by putting other elements into another crystal's structure, and relaxing or resizing it with learned potentials"}, "ground_state": {"method": "r²SCAN", "program": "dft", "energy_above_hull_meV_per_atom": 94, "band_gap_eV": 3.12, "magnetic_order": "none"}, "notes_on_the_results": {"notes": ["With 2% less and more volume (steps of 0.02 in ln V), and the shape and atoms relaxed, the pressure changes by +2.80 and −2.57 GPa, which is a bulk modulus of 134 GPa. Each 1% of volume changes a by 0.28% and c by 0.43%.", "The r²SCAN gap changes by +13 meV when squeezed and by −24 meV when stretched. Those make no single slope. The squeezed side alone gives a dE/d ln V of −0.67 eV and the stretched side −1.19, and neither counts as a result.", "The least direct gap changes by +11 meV when squeezed and by −25 meV when stretched. Those make no single slope. The squeezed side alone gives a dE/d ln V of −0.53 eV and the stretched side −1.26, and neither counts as a result.", "A small strain leads to a lower energy, so the structure may be unstable, and these results are for it with its symmetry kept."]}, "run_times": {"this_property": ["r²SCAN relaxation in a fixed cell, 5 runs (24 atoms, 196 k-points): from 9 s (4 steps) to 23 s (7 steps) on 16 vCPUs (AMD EPYC), summing to 80 s.", "r²SCAN single point with band energies, 3 runs (24 atoms, 36 k-points): from 6 s (bands at 37 k-points) to 10 s (bands at 43 k-points) on 16 vCPUs (AMD EPYC), summing to 24 s.", "Together these used 28 vCPU-minutes."]}}